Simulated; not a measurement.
{"formula": "BiMg2VO6", "space_group": "Cmcm", "property": "effective masses", "method": {"name": "r²SCAN without spin–orbit coupling or phonons, as the bare bands' conductivity masses, averaged over each edge's carriers at 300 K", "program": "The DFT code and BoltzTraP2 26.3.1", "known_error": "Without spin–orbit coupling, masses in compounds of Tl, Pb, Bi, Po or At can be far off, and in our tests on two lead chalcogenides were about four times the measured ones or more."}, "notes": ["A carrier's mass is the harmonic mean over directions.", "The distance to the next band is the least at one k-point, among the states within 0.1 eV of the edge.", "Spin–orbit coupling on its heavy atoms can change the masses markedly.", "Coordinates of k are in the reciprocal axes of the conventional cell.", "The remaining notes are on the crystal's structure and ground state.", "With spin–orbit coupling a gap in r²SCAN is usually too narrow, so it needn't be nearer the real one than the gap without."], "caution": "Some of these results are doubtful; see the notes after them.", "values": {"electron_mass_mₑ": 1.8, "electron_masses_by_direction_mₑ": {"along c": 0.92, "along a": 1.7, "along b": 24}, "electron_density_of_states_mass_mₑ": 3.3, "effective_density_of_conduction_states_at_300_K_per_cm3": 1.5e+20, "conduction_bottom_at": "near k = (0.46, 0, 0)", "distance_to_the_next_conduction_band_eV": 0.22, "hole_mass_mₑ": 2.7, "hole_masses_by_direction_mₑ": {"along c": 1.1, "along b": 7.0, "along a": 26}, "hole_density_of_states_mass_mₑ": 4.5, "effective_density_of_valence_states_at_300_K_per_cm3": 2.4e+20, "valence_top_at": "zone-boundary point k = (0, 1, 0)", "distance_to_the_next_valence_band_eV": 0.03}, "structure": {"cell": {"a": 7.909, "b": 12.311, "c": 5.447}, "sites": [["Bi", "4c", 0, 0.0921, 0.25], ["Mg", "8g", 0.1918, 0.4114, 0.25], ["V", "4c", 0, 0.698, 0.25], ["O", "8e", 0.1692, 0, 0], ["O", "8f", 0, 0.3838, 0.0084], ["O", "8g", 0.1744, 0.7761, 0.25]], "relaxed_in": "r²SCAN", "starting_structure": "a calculated one from the Materials Project"}, "ground_state": {"method": "r²SCAN", "program": "dft", "energy_above_hull_meV_per_atom": 6, "magnetic_order": "none"}, "notes_on_the_results": {"notes": ["HSE06 puts the valence top near k = (0.5, 0, 0), so the holes' masses may differ from these.", "The remaining notes are on the crystal's structure and ground state.", "Without spin–orbit coupling, a wide gap in r²SCAN of an oxide of Bi is typically within about 10% of the measured edge of absorption."]}, "run_times": {"this_property": ["r²SCAN single point with band energies, 5 runs (20 atoms, 48 k-points): from 7 s (bands at 44 k-points) to 70 s (bands at 320 k-points) on 16 vCPUs, summing to 2.4 min.", "r²SCAN single point with band energies (20 atoms, 48 k-points, bands at 1 k-point): 6 s on 4 vCPUs (AMD EPYC).", "BoltzTraP2, band interpolation and Boltzmann transport (20 atoms, 11 bands, 474 irreducible k-points): 8 s on 4 vCPUs (AMD EPYC).", "Together these used 39 vCPU-minutes."]}}